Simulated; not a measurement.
{"formula": "GdAl2", "space_group": "Fd-3m", "property": "relaxed structure and ground state", "method": {"name": "optB86b-vdW", "program": "VASP 6.6.1", "in_general": "The crystal is relaxed with density functional theory in VASP, a plane-wave PAW code, using optB86b-vdW, a nonlocal van der Waals functional, with spin. DFT starts from a learned potential's guess (PET-MAD or PET-OMat) where that lies near the starting structure, and from the starting structure too where the guess goes far. A few collinear magnetic orders are tried wherever a moment survives, and the relaxation keeps the starting symmetry unless such an order lowers it. All this is at 0 K, for perfectly ordered crystals, without zero-point energy, spin–orbit coupling or a Hubbard U. VASP gives the energies, forces and stresses, and our own optimiser moves the atoms and the cell, with the stress corrected for the finite cutoff."}, "structure": {"origin_choice": 2, "cell": {"a": 7.876}, "sites": [["Gd", "8a", 0.125, 0.125, 0.125], ["Al", "16d", 0.5, 0.5, 0.5]], "relaxed_in": "optB86b-vdW", "starting_structure": "a calculated one from the Materials Project", "before_relaxation": {"space_group": "Fd-3m", "origin_choice": 2, "cell": {"a": 7.884}, "sites": [["Gd", "8a", 0.125, 0.125, 0.125], ["Al", "16d", 0.5, 0.5, 0.5]]}}, "values": {"volume_Å3_per_atom": 20.35, "density_g_per_cm3": 5.74, "formation_energy_eV_per_atom": -0.551, "band_gap_eV": 0.0, "magnetic_order": "ferromagnetic", "net_spin_moment_μB_per_formula_unit": 7.36, "largest_atomic_spin_moment_μB": 7.15}, "notes_on_the_results": {"notes": ["Relaxed GdAl₂: space group Fd-3m, 6 atoms in the primitive cell, 20.35 Å³ per atom, 5.74 g/cm³", "Neighbours: Gd has 12 Al at 3.27 Å and 4 Gd at 3.41 Å. Al has 6 Al at 2.78 Å and 6 Gd at 3.27 Å [icosahedron].", "Formation energy: −0.551 eV per atom, from hcp Gd (space group P6_3/mmc, antiferromagnetic in optB86b-vdW, unlike the real metal) and fcc Al (space group Fm-3m).", "Magnetism: ferromagnetic, with a net moment of 7.36 μB per formula unit (μ₀M = 1.405 T). The moments within atomic spheres, whose radii are about 0.4 of each atom's shortest bond and so grow with it, are Gd 7.15 μB.", "This is the lowest state found from six collinear starts. On the structure relaxed from parallel spins, rougher runs with fewer k-points give the states these energies in meV per Gd, by the share of Gd–Gd pairs that are opposed: parallel, 0; 1/4 at 3.41 Å and 3/4 at 6.53 Å, +16.2; 1/4 at 3.41 Å and 7/12 at 6.53 Å, +18.2; half at 3.41 Å and half at 6.53 Å, +25; all at 3.41 Å and all at 6.53 Å, +30. With each relaxed and with the full k-points, the best other state lies 17.4 meV per Gd higher. The list leaves out further states, from +38 up.", "Band gap (optB86b-vdW): none, so it is a metal. The density of states at the Fermi level, averaged over about 0.1 eV, is 0.58 per eV per atom. Its spin polarisation is 39%, in favour of the minority spin."]}, "run_times": {"this_calculation": ["VASP, optB86b-vdW single point, 10 runs (spin-polarised): from 30 s (6 atoms, 6×6×6 k-mesh, light settings) to 5.1 min (12 atoms, 256 k-points) on 16 vCPUs, summing to 16 min.", "VASP, optB86b-vdW single point (24 atoms, 64 k-points, spin-polarised, light settings): 6.1 min on 32 vCPUs (AMD EPYC).", "The learned potential PET-OMat, finite-difference Hessian to precondition DFT's relaxation, 2 runs: 8 s (6 atoms) and 9 s (12 atoms) on 4 vCPUs (Intel Xeon).", "VASP, optB86b-vdW relaxation, 2 runs (spin-polarised, 3 steps): 7.1 min (6 atoms, 6×6×6 k-mesh) and 16 min (12 atoms, 256 k-points) on 16 vCPUs.", "VASP, optB86b-vdW single point with band energies (6 atoms, 8×8×8 k-mesh, bands at 45 k-points, spin-polarised): 87 s on 16 vCPUs (Intel Xeon).", "Together these used 14 vCPU-hours."]}}